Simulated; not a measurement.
{"formula": "BiInRuO6", "space_group": "P-31c", "property": "electric field gradients and quadrupole couplings", "method": {"name": "r²SCAN", "program": "dft", "known_error": "In our tests on 74 crystals, none a known magnet or with a U, 83 quadrupole couplings lay typically 10% from the measured ones, but small ones can be far off, and in four salts with nearly degenerate d orbitals Fe's Mössbauer splittings were mostly 1.6 to 3 times too large."}, "notes": ["The gradients are for atoms at rest. Vzz is the tensor's principal value of largest size. A coupling is the size of eQVzz/h, for the isotope's tabulated quadrupole moment Q (Stone, IAEA, INDC(NDS)-0833, 2021, and for Bi arXiv:2503.19488). The gradients are calculated with harder PAW data than usual, which can change the gradients at elements other than Bi by about a tenth.", "Spin–orbit coupling is left out, which can move the gradients at and beside Bi and In. In our tests it moved some heavy elements' by next to nothing, and Bi's in Bi₂Se₃ by over half.", "The gradients are those of the magnetic state, whose order, uneven filling of the orbitals or slight distortion can give a site a gradient or an asymmetry that the structure's symmetry forbids. Where it makes a site's atoms differ, the largest is given. An NQR line leaves out the hyperfine field of that order, which would split it.", "The remaining notes are on the crystal's structure and ground state.", "Without a U, r²SCAN can turn an insulating oxide or halide with moments into a metal.", "The magnetic orders were compared without spin–orbit coupling, which is strong on Ru, and can change which is lowest.", "r²SCAN can give a metal moments that are too large, or that the real one lacks, and can choose the wrong order."], "caution": "Some of these results are doubtful; see the notes after them.", "structure": {"cell": {"a": 5.369, "c": 9.269}, "sites": [["Bi", "2b", 0, 0, 0], ["In", "2c", "1/3", "2/3", 0.25], ["Ru", "2d", "2/3", "1/3", 0.25], ["O", "12i", 0.0288, 0.3728, 0.6326]], "relaxed_in": "r²SCAN", "starting_structure": "a calculated one from the Alexandria database"}, "values": {"sites": {"Bi": {"Vzz_1e21_V_per_m2": -2.5, "asymmetry": 0.0, "Vzz_axis": "along c", "isotope": "209Bi", "quadrupole_coupling_size_MHz": 25.5, "highest_NQR_line_MHz": 4.26}, "In": {"Vzz_1e21_V_per_m2": 5.82, "asymmetry": 0.0, "isotope": "115In", "quadrupole_coupling_size_MHz": 109, "highest_NQR_line_MHz": 18.1}, "Ru": {"Vzz_1e21_V_per_m2": 0.41, "asymmetry": 0.0, "isotope": "101Ru", "quadrupole_coupling_size_MHz": 4.53, "highest_NQR_line_MHz": 1.36}, "O": {"Vzz_1e21_V_per_m2": -7.54, "asymmetry": 0.94, "isotope": "17O", "quadrupole_coupling_size_MHz": 4.66, "highest_NQR_line_MHz": 1.25}}}, "ground_state": {"method": "r²SCAN", "program": "dft", "energy_above_hull_meV_per_atom": 81, "magnetic_order": "ferromagnetic"}, "notes_on_the_results": {"notes": ["By Löwdin's projections, Bi's p orbital along the axis of Vzz holds 0.52 electrons, and the two across it 0.50 each on average. These counts move charge from anions to cations, so they compare only between sites with like neighbours, and to about 0.03 electron. In our tests an imbalance of under 0.2 electron followed the gradient poorly.", "At In, Ru and O, a coarser mesh of k-points may change the gradient by up to a quarter, or by 0.04 × 10²¹ V/m² where it is small.", "Where the asymmetry is near 1, Vzz's sign and axis say little."]}, "run_times": {"this_property": ["r²SCAN single point with electric field gradients, 2 runs (18 atoms, spin-polarised, 800 eV cutoff): 91 s (486 k-points) and 1.9 min (1,008 k-points) on 16 vCPUs (AMD EPYC).", "r²SCAN single point (18 atoms, 600 k-points, spin-polarised): 36 s on 16 vCPUs (AMD EPYC).", "Together these used 65 vCPU-minutes."]}}